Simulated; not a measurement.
{"formula": "K2Cu2Cl5", "space_group": "Ima2", "property": "Bader charges", "method": {"name": "r²SCAN+U+rVV10 (U = 3 eV on Cu), with Bader's analysis of the density", "program": "our DFT code", "known_error": "In our tests on over 100 crystals, our DFT code's and VASP's mean charges of an element differed by 0.01 e in the median, and by about 0.3 e at most, in perchlorates, where our DFT code's match a calculation with all the electrons."}, "notes": ["Sites are numbered by element in the order of the structure's list, and are given only where an element's atoms differ by 0.05 e or more.", "A Bader charge is not an oxidation state: in a salt it's usually smaller, and in an alloy it also counts how the atoms share the space.", "Our own script averages the atoms' charges, and gives any maximum of the density on a bond between two like atoms of a non-metal or metalloid to those atoms.", "Electrons between the atoms, as in an electride, count as an atom's unless the density has a maximum there.", "The remaining notes are on the crystal's structure and ground state.", "r²SCAN+U+rVV10 can choose the wrong magnetic order, or give one to a crystal that really has none."], "caution": "The crystal's structure or ground state is in some doubt; see the notes after the results.", "values": {"mean_charges_e": {"K": 0.87, "Cu": 0.82, "Cl": -0.67}, "charges_of_unlike_sites_e": {"Cu1": 0.79, "Cu2": 0.85, "Cl1": -0.65, "Cl2": -0.65, "Cl3": -0.7}, "mean_basin_volumes_Å3": {"K": 20.4, "Cu": 13.4, "Cl": 29.9}}, "structure": {"cell": {"a": 20.353, "b": 6.573, "c": 6.585}, "sites": [["K", "8c", 0.1087, 0.005, 0], ["Cu", "4a", 0, 0, 0.4974], ["Cu", "4b", 0.25, 0.5829, 0.0436], ["Cl", "4b", 0.25, 0.5921, 0.4028], ["Cl", "8c", 0.001, 0.7494, 0.2479], ["Cl", "8c", 0.1451, 0.011, 0.4864]], "relaxed_in": "r²SCAN+U+rVV10 (U = 3 eV on Cu)", "starting_structure": "a calculated one from the Alexandria database"}, "ground_state": {"method": "r²SCAN+U+rVV10", "program": "our DFT code", "energy_above_hull_meV_per_atom": 17, "magnetic_order": "ferromagnetic", "kind_of_order_is_decided_in_this_method": false}, "notes_on_the_results": {"notes": ["The remaining notes are on the crystal's structure and ground state.", "The magnetic order is undecided, since the lowest states are too close to rank with confidence.", "The crystal comes out as a metal with its U, which suits insulators: a U favours moments, and an order of charges or orbitals that would open a gap can be missed."]}, "run_times": {"this_property": ["Our DFT code, r²SCAN+U+rVV10 single point with Bader charges (18 atoms, 288 k-points, spin-polarised): 3.0 min on 16 vCPUs (Intel Xeon)."]}}